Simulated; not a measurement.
{"series": "Zn in conducting borides, oxides and phosphides, on a metal's site", "what_changes": "the host", "about": "These values are gathered from the members' own records, and the series may have further members that aren't given here. A pair of members is compared in the methods that have both. The methods disagree on it if two put it in opposite orders, each by more than any stated margin, and it's otherwise too close to tell if one is within that margin. Signs are counted likewise. A percentage is null where the mean size is within the margin. Agreement between methods doesn't show that they're right.", "quantities": [{"quantity": "the solution energy from the guest's element, with the replaced atom going to its own pure element, in eV", "methods_and_checks": [{"for": ["TiB₂ (Ti site)", "ZrB₂ (Zr site)", "NbB₂ (Nb site)", "MoP (Mo site)", "HfB₂ (Hf site)", "TaB₂ (Ta site)", "IrO₂ (Ir site)"], "about": "Calculated in the DFT code at 0 K, at r²SCAN's structures, which began from a learned potential's search. The other methods are single points. These solution energies haven't been checked against measurements."}, {"for": ["RuO₂ (Ru site)"], "about": "The other methods are single points. These solution energies haven't been checked against measurements."}], "members": [{"member": "TiB₂ (Ti site)", "note": "Its own record lists a doubt.", "r²SCAN": 5.01, "PBEsol": 5.1, "RPBE": 4.82, "optB86b-vdW": 4.99}, {"member": "ZrB₂ (Zr site)", "note": "Its own record lists a doubt.", "r²SCAN": 4.65, "PBEsol": 4.76, "RPBE": 4.47, "optB86b-vdW": 4.64}, {"member": "NbB₂ (Nb site)", "note": "Its own record lists a doubt.", "r²SCAN": 3.07, "PBEsol": 3.26, "RPBE": 3.05, "optB86b-vdW": 3.1}, {"member": "MoP (Mo site)", "r²SCAN": 2.84, "PBEsol": 2.93, "RPBE": 2.73, "optB86b-vdW": 2.8}, {"member": "RuO₂ (Ru site)"}, {"member": "HfB₂ (Hf site)", "note": "Its own record lists a doubt.", "r²SCAN": 4.63, "PBEsol": 4.73, "RPBE": 4.38, "optB86b-vdW": 4.59}, {"member": "TaB₂ (Ta site)", "note": "Its own record lists a doubt.", "r²SCAN": 2.7, "PBEsol": 2.9, "RPBE": 2.63, "optB86b-vdW": 2.71}, {"member": "IrO₂ (Ir site)", "r²SCAN": -0.86, "PBEsol": -1.0, "RPBE": -1.2, "optB86b-vdW": -1.03}]}, {"quantity": "the migration barrier of the guest and a vacancy as a pair, along the easiest direction, in eV", "methods_and_checks": [{"for": ["TiB₂ (Ti site)", "ZrB₂ (Zr site)", "NbB₂ (Nb site)", "MoP (Mo site)", "HfB₂ (Hf site)", "TaB₂ (Ta site)", "IrO₂ (Ir site)"], "about": "Calculated in the DFT code at 0 K, at r²SCAN's structures, which began from a learned potential's search. The other methods are single points. In compounds, activation energies were on average 51% off the measured ones, and 9 of 10 were too high. That misses our mark for the values."}, {"for": ["RuO₂ (Ru site)"], "about": "The other methods are single points. In compounds, activation energies were on average 51% off the measured ones, and 9 of 10 were too high. That misses our mark for the values."}], "members": [{"member": "TiB₂ (Ti site)", "note": "A host atom's hop limits the path, and atoms can take wrong sites well under its top. Cycles with two host atoms on wrong sites weren't tried, so the barrier is an upper bound. Its own record lists a doubt.", "r²SCAN": 5.08, "PBEsol": 5.24, "RPBE": 4.87, "optB86b-vdW": 5.04}, {"member": "ZrB₂ (Zr site)", "note": "Its own record lists a doubt.", "r²SCAN": 4.42, "PBEsol": 4.59, "RPBE": 4.34, "optB86b-vdW": 4.43}, {"member": "NbB₂ (Nb site)", "note": "A host atom's hop limits the path, and atoms can take wrong sites well under its top. Cycles with two host atoms on wrong sites weren't tried, so the barrier is an upper bound. Its own record lists a doubt.", "r²SCAN": 5.25, "PBEsol": 5.54, "RPBE": 5.14, "optB86b-vdW": 5.2}, {"member": "MoP (Mo site)", "note": "Its own record lists a doubt.", "r²SCAN": 3.82, "PBEsol": 3.92, "RPBE": 3.66, "optB86b-vdW": 3.72}, {"member": "RuO₂ (Ru site)"}, {"member": "HfB₂ (Hf site)", "note": "A host atom's hop limits the path, and atoms can take wrong sites well under its top. Cycles with two host atoms on wrong sites weren't tried, so the barrier is an upper bound. Its own record lists a doubt.", "r²SCAN": 4.92, "PBEsol": 4.99, "RPBE": 4.71, "optB86b-vdW": 4.83}, {"member": "TaB₂ (Ta site)", "note": "A host atom's hop limits the path, and atoms can take wrong sites well under its top. Cycles with two host atoms on wrong sites weren't tried, so the barrier is an upper bound. Its own record lists a doubt.", "r²SCAN": 5.41, "PBEsol": 5.57, "RPBE": 5.13, "optB86b-vdW": 5.23}, {"member": "IrO₂ (Ir site)", "note": "Its own record lists a doubt.", "r²SCAN": 4.24, "PBEsol": 4.13, "RPBE": 3.69, "optB86b-vdW": 4.03}]}, {"quantity": "the activation energy at a fixed concentration of vacancies, in eV", "methods_and_checks": [{"for": ["TiB₂ (Ti site)", "ZrB₂ (Zr site)", "NbB₂ (Nb site)", "MoP (Mo site)", "HfB₂ (Hf site)", "TaB₂ (Ta site)", "IrO₂ (Ir site)"], "about": "Calculated in the DFT code at 0 K, at r²SCAN's structures, which began from a learned potential's search. The other methods are single points. In compounds, activation energies were on average 51% off the measured ones, and 9 of 10 were too high. That misses our mark for the values."}, {"for": ["RuO₂ (Ru site)"], "about": "The other methods are single points. In compounds, activation energies were on average 51% off the measured ones, and 9 of 10 were too high. That misses our mark for the values."}], "members": [{"member": "TiB₂ (Ti site)", "note": "A host atom's hop limits the path, and atoms can take wrong sites well under its top. Cycles with two host atoms on wrong sites weren't tried, so the barrier is an upper bound. Its own record lists a doubt.", "r²SCAN": 5.17, "PBEsol": 5.28, "RPBE": 4.93, "optB86b-vdW": 5.09}, {"member": "ZrB₂ (Zr site)", "note": "Its own record lists a doubt.", "r²SCAN": 4.57, "PBEsol": 4.74, "RPBE": 4.49, "optB86b-vdW": 4.58}, {"member": "NbB₂ (Nb site)", "note": "A host atom's hop limits the path, and atoms can take wrong sites well under its top. Cycles with two host atoms on wrong sites weren't tried, so the barrier is an upper bound. Its own record lists a doubt.", "r²SCAN": 5.17, "PBEsol": 5.49, "RPBE": 5.1, "optB86b-vdW": 5.16}, {"member": "MoP (Mo site)", "note": "Its own record lists a doubt.", "r²SCAN": 3.58, "PBEsol": 3.7, "RPBE": 3.42, "optB86b-vdW": 3.49}, {"member": "RuO₂ (Ru site)"}, {"member": "HfB₂ (Hf site)", "note": "A host atom's hop limits the path, and atoms can take wrong sites well under its top. Cycles with two host atoms on wrong sites weren't tried, so the barrier is an upper bound. Its own record lists a doubt.", "r²SCAN": 5.1, "PBEsol": 5.23, "RPBE": 4.89, "optB86b-vdW": 5.02}, {"member": "TaB₂ (Ta site)", "note": "A host atom's hop limits the path, and atoms can take wrong sites well under its top. Cycles with two host atoms on wrong sites weren't tried, so the barrier is an upper bound. Its own record lists a doubt.", "r²SCAN": 5.31, "PBEsol": 5.54, "RPBE": 5.1, "optB86b-vdW": 5.18}, {"member": "IrO₂ (Ir site)", "note": "Its own record lists a doubt.", "r²SCAN": 4.21, "PBEsol": 4.12, "RPBE": 3.68, "optB86b-vdW": 4.02}]}, {"quantity": "the binding energy of the lowest pair of the guest and a vacancy, positive where they attract, in eV", "methods_and_checks": [{"for": ["TiB₂ (Ti site)", "ZrB₂ (Zr site)", "NbB₂ (Nb site)", "MoP (Mo site)", "HfB₂ (Hf site)", "TaB₂ (Ta site)", "IrO₂ (Ir site)"], "about": "Calculated in the DFT code at 0 K, at r²SCAN's structures, which began from a learned potential's search. The other methods are single points. In compounds, activation energies were on average 51% off the measured ones, and 9 of 10 were too high. That misses our mark for the values."}, {"for": ["RuO₂ (Ru site)"], "about": "The other methods are single points. In compounds, activation energies were on average 51% off the measured ones, and 9 of 10 were too high. That misses our mark for the values."}], "members": [{"member": "TiB₂ (Ti site)", "note": "A host atom's hop limits the path, and atoms can take wrong sites well under its top. Cycles with two host atoms on wrong sites weren't tried, so the barrier is an upper bound. Its own record lists a doubt.", "r²SCAN": -0.09, "PBEsol": -0.05, "RPBE": -0.06, "optB86b-vdW": -0.05}, {"member": "ZrB₂ (Zr site)", "note": "Its own record lists a doubt.", "r²SCAN": -0.15, "PBEsol": -0.15, "RPBE": -0.15, "optB86b-vdW": -0.14}, {"member": "NbB₂ (Nb site)", "note": "A host atom's hop limits the path, and atoms can take wrong sites well under its top. Cycles with two host atoms on wrong sites weren't tried, so the barrier is an upper bound. Its own record lists a doubt.", "r²SCAN": 0.08, "PBEsol": 0.05, "RPBE": 0.05, "optB86b-vdW": 0.05}, {"member": "MoP (Mo site)", "note": "Its own record lists a doubt.", "r²SCAN": 0.25, "PBEsol": 0.22, "RPBE": 0.24, "optB86b-vdW": 0.23}, {"member": "RuO₂ (Ru site)"}, {"member": "HfB₂ (Hf site)", "note": "A host atom's hop limits the path, and atoms can take wrong sites well under its top. Cycles with two host atoms on wrong sites weren't tried, so the barrier is an upper bound. Its own record lists a doubt.", "r²SCAN": -0.18, "PBEsol": -0.23, "RPBE": -0.18, "optB86b-vdW": -0.19}, {"member": "TaB₂ (Ta site)", "note": "A host atom's hop limits the path, and atoms can take wrong sites well under its top. Cycles with two host atoms on wrong sites weren't tried, so the barrier is an upper bound. Its own record lists a doubt.", "r²SCAN": 0.1, "PBEsol": 0.02, "RPBE": 0.04, "optB86b-vdW": 0.04}, {"member": "IrO₂ (Ir site)", "note": "Its own record lists a doubt.", "r²SCAN": 0.02, "PBEsol": 0.01, "RPBE": 0.02, "optB86b-vdW": 0.01}]}]}